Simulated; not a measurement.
{"formula": "Li3BO3", "space_group": "P2_1/c", "property": "the electronic and static permittivities, Born charges and optical vibrations at Γ", "method": {"name": "the dielectric response, starting from the crystal as relaxed in PBE+D3", "program": "our DFT code", "run_in": "PBE+D3", "as_run": ["Our DFT code calculated the response to a field and the vibrations at Γ by perturbation theory in PBE+D3, for the relaxed crystal."], "by_quantity": ["birefringence: PBE+D3, of the electrons alone, at long wavelengths; in size", "refractive index: PBE+D3, of the electrons alone, at long wavelengths"], "in_general": "Perturbation theory gives the electronic permittivity and, except in most magnets, the Born charges. Where it can't take the ground state's functional, another stands in. Harmonic vibrations give the ions' part. Against measurements, r²SCAN's electronic permittivity was typically 5% off (HSE06's 2%), at worst 31% high or 66% low, and the top frequency 3%. Across 120 crystals, r²SCAN's static permittivity was typically 4% off below 20, and 21% above. Our DFT code gives the electrons' response and force constants. A repeat uses VASP. Our own scripts take slopes where runs give only forces or Berry phases, impose symmetry and sum rules, find the modes, and apply Gonze and Lee's formulas."}, "notes": ["Our DFT code calculated the response to a field and the vibrations at Γ by perturbation theory in PBE+D3, for the relaxed crystal."], "values": {"electronic_permittivity": 2.66, "static_permittivity": 6.8, "refractive_index": 1.632, "birefringence": 0.077, "lowest_optical_vibration_at_Γ_in_cm⁻¹": 116, "highest_vibration_at_Γ_without_the_longitudinal_shift_in_cm⁻¹": 1363, "highest_vibration_at_Γ_with_the_longitudinal_shift_in_cm⁻¹": 1382}, "structure": {"cell": {"a": 3.214, "b": 9.119, "c": 8.263, "beta": 100.85}, "sites": [["Li", "4e", 0.0063, 0.2332, 0.4818], ["Li", "4e", 0.2234, 0.0229, 0.8874], ["Li", "4e", 0.409, 0.5729, 0.8676], ["B", "4e", 0.3018, 0.1864, 0.2454], ["O", "4e", 0.1331, 0.1724, 0.7215], ["O", "4e", 0.2735, 0.0938, 0.1104], ["O", "4e", 0.4732, 0.137, 0.4015]], "relaxed_in": "PBE+D3", "starting_structure": "a measured one from the Crystallography Open Database"}, "notes_on_the_results": {"notes": ["Electronic permittivity ε∞, with the ions held: 2.68 along b, and from 2.53 to 2.78 in the plane of a and c, with a mean of 2.66. Well below the gap and above the vibrations, the mean gives a refractive index of 1.632, and the birefringence is 0.077.", "Born charges in e, as means over directions, with their range over an element's sites: Li +0.99 to +1.05, B +1.86, O −1.65 to −1.62.", "Static permittivity, with the ions free and the cell held: 6.25 along b, and from 5.36 to 8.86 in the plane of a and c, with a mean of 6.82. Of the 4.16 that the ions add to the mean, 0.56 comes from the vibration at 203 cm⁻¹ (kinetic energy 55% O and 44% Li), 0.52 from that at 398 cm⁻¹ (81% Li and 15% O) and 0.40 from that at 545 cm⁻¹ (85% Li and 15% O). The polar vibrations' mean frequency, weighted by what each adds and taken over inverse squares, is 341 cm⁻¹. That leaves out those under 203 cm⁻¹, which together add only 0.08.", "Optical vibrations at Γ, without the longitudinal shift, run from 116 to 1363 cm⁻¹, and number 81. The lowest one's kinetic energy is 66% O, 23% Li and 10% B, and the highest one's 71% B and 28% O. With the field that a long polar wave brings, the highest frequency in any direction is 1382 cm⁻¹."]}, "run_times": {"this_calculation": ["Our DFT code, PBE+D3 DFPT Γ-point phonons, permittivity and Born charges with their ground state (28 atoms, 48 k-points): 2.3 min on 16 vCPUs (AMD EPYC)."]}}